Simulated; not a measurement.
{"formula": "TeSe2", "space_group": "R-3m", "property": "one free layer's structure and bands, and the energy to peel it off the crystal", "method": {"name": "r²SCAN+rVV10, with HSE06 for the gap that is marked so", "program": "dft", "known_error": "In our tests its exfoliation energies lay within the wide scatter of measurements for three crystals and 35% under the one measurement for a fourth, the gaps of 11 monolayers were on average a fifth narrower than tunnelling spectra give on a substrate (which itself narrows them), and the ionisation energies of three dichalcogenides were within 0.15 eV of the usual values on a substrate, so that with the narrow gaps their affinities came out 0.4 to 0.6 eV too large, while wide-gap BN's ionisation energy was 1.5 eV too small. Those tests were all without HSE06."}, "notes": ["The layer's other figures leave out spin–orbit coupling.", "The shortest contact between the crystal's layers is Se–Se.", "The layer was relaxed with about 14 Å of vacuum between its images, keeping its symmetry, and wasn't tested for distortions or unstable vibrations. Its cell is converged to about 0.3% by its stress, with any steps made between relaxations in fixed cells.", "The space group and the ground state are the bulk crystal's, as are the sizes of the errors in the later notes, though their warnings about the method hold for the layer too.", "The remaining notes are on the crystal's structure and ground state.", "The ground state's two gaps alone don't show whether spin–orbit coupling has inverted the bands.", "With spin–orbit coupling a gap in r²SCAN+rVV10 is usually too narrow, unless the bands are inverted, so it needn't be nearer the real one than the gap without."], "caution": "Some of these results are doubtful; see the notes after them.", "values": {"exfoliation_energy_meV_per_Å2": 20.0, "exfoliation_energy_meV_per_atom": 89, "layer_band_gap_eV": 0.67, "layer_gap_is_direct": false, "layer_least_direct_gap_eV": 1.22, "layer_valence_top_at": "a point 0.3 of the way from Γ to K", "layer_conduction_bottom_at": "Γ", "layer_band_gap_hse06_eV": 0.9, "layer_band_gap_with_spin_orbit_eV": 0.54, "layer_ionisation_energy_eV": 5.73, "layer_electron_affinity_eV": 5.06, "layer_magnetic_order": "none", "layer_thickness_between_outermost_nuclei_Å": 3.32, "layer_strain_when_freed_percent": -0.2, "layer_spacing_in_the_crystal_Å": 6.18, "shortest_contact_between_layers_Å": 3.64}, "structure": {"free_layer": {"layer_group_in_its_standard_setting": "p-3m1", "cell": {"a": 3.93, "b": 3.93, "gamma": 120.0}, "columns": ["element", "x", "y", "height_Å"], "atoms": [["Te", 0.0, 0.0, 0.0], ["Se", 0.3333, 0.6667, -1.659], ["Se", 0.6667, 0.3333, 1.659]], "relaxed_in": "r²SCAN+rVV10"}, "bulk_crystal": {"cell": {"a": 3.937, "c": 37.108}, "sites": [["Te", "3a", 0, 0, 0], ["Te", "3b", 0, 0, 0.5], ["Se", "6c", 0, 0, 0.1217], ["Se", "6c", 0, 0, 0.2884]], "relaxed_in": "r²SCAN+rVV10", "starting_structure": "a calculated one from the Alexandria database"}}, "ground_state": {"method": "r²SCAN+rVV10", "program": "dft", "energy_above_hull_meV_per_atom": 14, "magnetic_order": "none"}, "notes_on_the_results": {"notes": ["Where the edges lie is less sure than the gap, since other valleys may come close.", "In HSE06, by the DFT code, at the same positions and without spin–orbit coupling, the layer's gap is 0.90 eV, indirect by 0.59 eV. The crystal's gap in HSE06 is 0.38 eV.", "In the DFT code's r²SCAN+rVV10, the layer's gap is 0.54 eV with spin–orbit coupling and 0.67 eV without.", "The remaining notes are on the crystal's structure and ground state.", "The crystal's relaxation began in space group C2/m with 6 atoms in the primitive cell, and ended within 0.03 Å of the higher symmetry of space group R-3m.", "The crystal lies 14 meV per atom above another structure of this formula, one from the Materials Project in space group C2, whose strongest bonds, judged by their lengths, form chains.", "In r²SCAN+rVV10, a gap as narrow as this crystal's is often half the real one, or less."]}, "run_times": {"this_property": ["r²SCAN+rVV10 single point, 6 runs: from 5 s (3 atoms, 64 k-points, cell with vacuum) to 25 s (6 atoms, 192 k-points) on 4 vCPUs (AMD EPYC), summing to 65 s.", "r²SCAN+rVV10 relaxation in a fixed cell, 6 runs (3 atoms, 64 k-points, cell with vacuum, 4 steps): 6 to 9 s each on 4 vCPUs (AMD EPYC), summing to 45 s.", "r²SCAN+rVV10 single point with band energies, 6 runs (3 atoms, 64 k-points, cell with vacuum): from 12 s to 15 s (both of those: bands at 84 k-points) on 4 vCPUs (AMD EPYC), summing to 78 s.", "HSE06 single point with band energies, 4 runs (98 k-points): from 14 s (3 atoms, bands at 5 k-points, cell with vacuum) to 26 s (6 atoms, bands at 5 k-points) on 16 vCPUs (AMD EPYC), summing to 78 s.", "r²SCAN+rVV10+SOC single point with band energies (3 atoms, 98 k-points, bands at 13 k-points, cell with vacuum): 18 s on 4 vCPUs (AMD EPYC).", "r²SCAN+rVV10+SOC single point with band energies (3 atoms, 98 k-points, with a search for the band edges over many further k-points, cell with vacuum): 8 s on 16 vCPUs (AMD EPYC).", "Together these used 37 vCPU-minutes."]}}